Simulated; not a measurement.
{"material": "amorphous La₄₂Si₄₀Y₁₀Ti₈ oxide", "family": "silicate, aluminate and oxynitride glasses", "design": {"Al": 0, "Mg": 0, "Sr": 0, "La": 42, "Y": 10, "Sc": 0, "Ta": 0, "Ti": 8, "nitrogen": 0}, "nominal_atomic_percent": {"La": 15.33, "Si": 14.6, "Y": 3.65, "Ti": 2.92, "O": 63.5}, "method": "A learned potential (a NEP fitted to r²SCAN) cooled 16 melts of about 401 atoms from 3588 K at 7 K/ps in LAMMPS. Anions were kept from pairing in the melts, and any percentage of N in the name is of the anions. The densities and neighbours are the potential's, at 300 K, over the 16 that stayed amorphous. The mean coordination counts the anions around a cation, which lie within 3.2 Å of La, 2.1 Å of Si, 2.55 Å of Ti and 3 Å of Y. The neighbours are counted in the same way. The rest are means over small cells, which the potential quenched faster. r²SCAN in the DFT code relaxed the atoms without spin, in a cell whose volume the potential had set, and HSE06 was run on the result. A gap lies between a cell's highest filled and lowest empty levels at Γ, so tail and defect states count. The formation energy is from the elements' crystals and O₂ and N₂ molecules, with no correction. The quench is many orders of magnitude faster than any real melt's, and the glass has no hydrogen or pores, so a deposited film may be denser or lighter. This composition may crystallise or unmix when it is really melted.", "check_against_measurements": {"summary": "This method's density was compared with 56 measurements on bulk silicate, aluminate and oxynitride glasses, of which 23 were new after the potential's last refit. It was 4% low on average and 11% low at worst, in the only glass with Ta, and a change between two glasses was off by 3.7% (root mean square). Only one glass had Ti, and every one with nitrogen also had Mg, Sr, Sc, Y or La. The number density is the same quantity over the known mean mass, so it has the same errors. No deposited film was compared, and nor was any gap, formation energy or coordination number.", "properties": {"density": {"bar": "met", "least_change_taken_as_resolved": "8%"}, "number density": {"bar": "met", "least_change_taken_as_resolved": "8%"}}}, "density_g_per_cm3": {"mean": 4.577, "standard_error": 0.015}, "atoms_per_nm3": {"mean": 68.585, "standard_error": 0.214}, "mean_coordination": {"mean": 5.772, "standard_error": 0.014}, "formation_energy_ev_per_atom": {"mean": -3.41, "standard_error": 0.006}, "r2scan_gap_ev": {"mean": 3.927, "standard_error": 0.109}, "hse06_gap_ev": {"mean": 5.218, "standard_error": 0.114}, "each_glass_density_g_per_cm3": [4.65, 4.646, 4.48, 4.685, 4.53, 4.494, 4.623, 4.638, 4.508, 4.566, 4.565, 4.556, 4.537, 4.579, 4.581, 4.594], "neighbours": {"La": {"O": {"number": 7.405, "distance_angstrom": 2.574}}, "Si": {"O": {"number": 4.002, "distance_angstrom": 1.638}}, "Ti": {"O": {"number": 5.016, "distance_angstrom": 1.935}}, "Y": {"O": {"number": 6.603, "distance_angstrom": 2.355}}}, "small_cells": {"asked": 6, "relaxed": 6, "with_hse06": 6, "whose_relaxation_ended_early": 0, "with_crystalline_order": 0}, "run_times": ["a learned potential's quench at 7 K/ps in LAMMPS, 4 melts to a run, 4 runs (400 to 403 atoms): 3,782 to 3,947 s each on 4 vCPUs (AMD EPYC).", "a learned potential's quench of 6 small cells in LAMMPS (82 atoms): 240 s on 4 vCPUs (AMD EPYC).", "r²SCAN relaxation, 6 runs (77 to 82 atoms): 48 to 94 s each on 16 vCPUs (AMD EPYC, Intel Xeon).", "r²SCAN single point, 6 runs (77 to 82 atoms): 7 to 20 s each on 16 vCPUs (AMD EPYC, Intel Xeon).", "HSE06 single point, 6 runs (77 to 82 atoms): 16 to 28 s each on 16 vCPUs (AMD EPYC, Intel Xeon)."]}